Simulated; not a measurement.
{"formula": "W3Se2S4", "space_group": "P-6m2", "property": "Pockels effect", "method": {"name": "r²SCAN perturbation theory for χ⁽²⁾, the Raman tensors and the Born charges, and r²SCAN+rVV10 finite displacements for the vibrations at Γ, in a clamped cell at 0 K and at low optical frequency", "program": "The DFT code, with our own scripts for combining those by Veithen, Gonze and Ghosez's formula", "known_error": "In our tests on three crystals whose gaps in r²SCAN are under 1.5 eV, CdSe's r was 0.9 times the measured one, GaAs's 1.4 times, and CuCl's had the wrong sign."}, "notes": ["r is in Voigt's notation, with x along a and z along c. Symmetry gives the entries that aren't listed, and all change sign in the inverted crystal.", "Each largest value is over all polarisations of the light and directions of the field. The field's sense, which isn't given, is the one that makes r positive, and its parts' signs follow that.", "A field E changes the refractive index n by −n³rE/2.", "The values leave out spin–orbit coupling.", "The remaining notes are on the crystal's structure and ground state.", "With spin–orbit coupling a gap in r²SCAN+rVV10 is usually too narrow, so it needn't be nearer the real one than the gap without."], "caution": "The crystal's structure or ground state is in some doubt; see the notes after the results.", "structure": {"cell": {"a": 3.21, "c": 19.665}, "sites": [["W", "1a", 0, 0, 0], ["W", "2h", "1/3", "2/3", 0.3271], ["Se", "2h", "1/3", "2/3", 0.0864], ["S", "2g", 0, 0, 0.2483], ["S", "2g", 0, 0, 0.4058]], "relaxed_in": "r²SCAN+rVV10", "starting_structure": "a calculated one from the Alexandria database"}, "values": {"largest_r_pm_per_V": 0.34, "largest_n3r_pm_per_V": 16.4, "largest_n3r_over_the_permittivity_along_the_field_pm_per_V": 1.26, "of_the_largest_r": {"light_polarised": "along a", "field": "at θ = 90° from z and φ = 90° from x", "electrons_part_pm_per_V": 0.33, "ions_part_pm_per_V": 0.0, "clamped_permittivity_along_the_field": 13.4, "vibrations_that_give_most": [{"frequency_cm-1": 350, "part_pm_per_V": 0.03, "kinetic_energy": "74% on S and 26% on W"}, {"frequency_cm-1": 253, "part_pm_per_V": -0.03, "kinetic_energy": "54% on Se and 46% on W"}]}, "of_the_largest_n3r_over_the_permittivity": {"light_polarised": "along a", "field": "at θ = 51° from z and φ = −90° from x", "refractive_index": 3.653, "r_pm_per_V": 0.26, "electrons_part_pm_per_V": 0.26, "ions_part_pm_per_V": 0.0, "clamped_permittivity_along_the_field": 10.1, "vibrations_that_give_most": [{"frequency_cm-1": 350, "part_pm_per_V": 0.03, "kinetic_energy": "74% on S and 26% on W"}, {"frequency_cm-1": 253, "part_pm_per_V": -0.02, "kinetic_energy": "54% on Se and 46% on W"}]}, "r_pm_per_V": {"r22": -0.34}, "electrons_parts_pm_per_V": {"r22": -0.33}, "ions_parts_pm_per_V": {"r22": 0.0}, "refractive_indices_for_light_polarised": {"across c": 3.653, "along c": 2.249}}, "ground_state": {"method": "r²SCAN+rVV10", "program": "dft", "energy_above_hull_meV_per_atom": 20, "magnetic_order": "none"}, "notes_on_the_results": {"notes": ["The electrons' response keeps r²SCAN's own gap, which is about 1.3 eV on its k-mesh, though a mesh can miss the band edges. The cell is clamped, as above its acoustic resonances, so the part that a piezoelectric strain adds is left out.", "The product n³r is largest for about the same light and field as r.", "The remaining notes are on the crystal's structure and ground state.", "In a separate calculation of its elastic constants at 0 K, a strain lowered the structure's energy, so it came out mechanically unstable. These values are for it undistorted.", "At its size, the gap in r²SCAN+rVV10 is typically 20 to 40% too narrow, by our tests, and can be under half the real one."]}, "run_times": {"this_property": ["r²SCAN DFPT Raman tensors and χ⁽²⁾ with their ground state (9 atoms, 98 k-points, 507-point k-mesh for the density and further k-points of its own for the field's response): 3.2 min on 16 vCPUs (Intel Xeon).", "r²SCAN+rVV10 finite-difference Γ-point phonons with their ground state (9 atoms, 200 k-points): 98 s on 16 vCPUs (Intel Xeon).", "r²SCAN DFPT permittivity and Born charges with their ground state (9 atoms, 200 k-points, further k-points of its own for the field's response): 40 s on 16 vCPUs (Intel Xeon).", "Together these used 89 vCPU-minutes."]}}